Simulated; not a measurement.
{"formula": "Cs2OsCl2F4", "space_group": "Fmmm", "property": "effective masses", "method": {"name": "r²SCAN+rVV10 without spin–orbit coupling or phonons, as the bare bands' conductivity masses, averaged over each edge's carriers at 300 K", "program": "The DFT code and BoltzTraP2 26.3.1"}, "notes": ["A carrier's mass is the harmonic mean over directions.", "The distance to the next band is the least at one k-point, among the states within 0.1 eV of the edge.", "Spin–orbit coupling on its heavy atoms can change the masses markedly.", "The moments are held in their order, which a real crystal may have lost at 300 K. Another order, even of nearly the same energy, can halve or double a heavy mass.", "Values are capped at 50 mₑ. A heavier mass is only rough, and the interpolation's noise can make it far too light.", "The remaining notes are on the crystal's structure and ground state.", "Without a U, the gap in r²SCAN+rVV10 of a compound with moments on an open d shell can be several times too narrow.", "The magnetic orders were compared without spin–orbit coupling, which is strong on Os, and can change which is lowest.", "r²SCAN+rVV10 can choose the wrong magnetic order, or give one to a crystal that really has none."], "caution": "Some of these results are doubtful; see the notes after them.", "structure": {"cell": {"a": 8.265, "b": 9.498, "c": 10.163}, "sites": [["Cs", "8f", 0.25, 0.25, 0.25], ["Os", "4a", 0, 0, 0], ["Cl", "8g", 0.2833, 0, 0], ["F", "8h", 0, 0.2015, 0], ["F", "8i", 0, 0, 0.1949]], "relaxed_in": "r²SCAN+rVV10", "starting_structure": "a calculated one from the Alexandria database"}, "values": {"electron_mass_mₑ": 21, "electron_masses_by_direction_mₑ": {"along a": 9.2, "along b": 35, "along c": "over 50"}, "electron_density_of_states_mass_mₑ": 15, "effective_density_of_conduction_states_at_300_K_per_cm3": 1.5e+21, "distance_to_the_next_conduction_band_of_its_spin_eV": 0.3, "hole_mass_mₑ": 5.1, "hole_masses_by_direction_mₑ": {"along a": 3.1, "along c": 3.7, "along b": "over 50"}, "hole_density_of_states_mass_mₑ": 5.5, "effective_density_of_valence_states_at_300_K_per_cm3": 3.2e+20, "distance_to_the_next_valence_band_of_its_spin_eV": 0.55}, "ground_state": {"method": "r²SCAN+rVV10", "program": "dft", "energy_above_hull_meV_per_atom": 9, "magnetic_order": "antiferromagnetic"}, "notes_on_the_results": {"notes": ["Electrons: 9.18 mₑ along a, 35.1 along b and 230 along c, with a harmonic mean of 21.2. Their density-of-states mass, with all bands and valleys, is 15.2 mₑ. At the edge's own wavevector, the next band of its spin lies 0.38 eV higher. Among the states within 0.1 eV of the edge, that vertical distance falls to about 0.30 eV.", "Holes: 3.10 mₑ along a, 3.70 along c and 6500 along b, with a harmonic mean of 5.06. Their density-of-states mass, with all bands and valleys, is 5.48 mₑ. At the edge's own wavevector, the next band of its spin lies 0.55 eV lower. Among the states within 0.1 eV of the edge, that vertical distance is no smaller.", "The gap of these bands, 0.61 eV, is well under HSE06's, 1.98, so their edges may be other states than the real ones, or have other shapes.", "The magnetic cell is twice as large as the crystal's primitive cell. That folds the bands, so the next band can be the same one, brought from another wavevector.", "The remaining notes are on the crystal's structure and ground state.", "The crystal's relaxation began in space group I4/mmm with 9 atoms in the primitive cell, and didn't keep that symmetry.", "By the formula's charges, its Os has four 5d electrons, and in an octahedron spin–orbit coupling usually leaves such an ion with no moment (J = 0). So the real crystal may well have no moments on Os, and no order of them. In our tests K₂OsBr₆ and Ba₂YIrO₆ kept their moments even with the coupling, though both are really non-magnetic (Warzanowski et al., doi:10.1103/PhysRevB.108.125120, 2023; and Hammerath et al., arXiv:1707.06027, 2017)."], "on_the_method": {"known_error": "We have no test on magnets or on bands as narrow as its electrons' and holes', whose masses depend strongly on the functional, and whose real carriers often hop as small polarons."}}, "run_times": {"this_property": ["r²SCAN+rVV10 single point with band energies, 5 runs (18 atoms, 108 k-points, spin-polarised): from 9 s (bands at 1 k-point) to 64 s (bands at 148 k-points) on 16 vCPUs, summing to 3.1 min.", "BoltzTraP2, band interpolation and Boltzmann transport (18 atoms, 6 bands, 140 irreducible k-points): 3 s on 4 vCPUs (AMD EPYC).", "Together these used 51 vCPU-minutes."]}}